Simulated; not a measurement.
{"material": "PtTeS on Mo₀.₇₅W₀.₂₅S₂", "family": "stacked monolayers of transition-metal dichalcogenides", "design": {"first": "Mo0.75W0.25S2", "second": "PtTeS"}, "what": "The band offsets of one monolayer on another. The barrier for an electron is the second sheet's conduction edge less the first's, and for a hole the first's valence edge less the second's. Where a sheet's two faces are of different elements, the one named last faces the other sheet. A polar sheet's free structure may be given either way up. No sheet's stability was tested. Structures are Cartesian, in Å.", "method": "Each free sheet is relaxed in r²SCAN+rVV10 within its structure type, after a rough relaxation in PBEsol. Its band edges against the vacuum are HSE06's, with r²SCAN's shift by spin–orbit coupling. A slightly strained common cell, relaxed in r²SCAN+rVV10, adds the dipole that joining makes. It stands for a twisted or incommensurate stack, on which the spacing and binding depend. The sheets' mixing of states and screening of each other are left out, as are excitons, and an alloy is one ordered cell. All is in VASP, without spin polarisation.", "check_against_measurements": {"summary": "Five measured barriers for electrons, all between dichalcogenides of Mo, W or Pt, were missed by 0.07 eV on average, and the difference between two that share a sheet by 0.13 eV, against 0.29 for predicting no change. Three are differences of excitons' energies that neglect their binding, so are probably too small (Baranowski 2017, Catanzaro 2023, Zhao 2024), one is converted from a valence offset (Li 2021, with Goryca 2019's gaps), and the only one from tunnelling spectra was missed by 0.26 eV (Zhang 2025). No polar sheet, no sheet of Zr, Hf or Pd, and no gap or binding energy was checked.", "properties": {"barrier for electrons": {"bar": "missed, with only five measured junctions and four independent changes, where it asks for six of each (their error in a change was 0.13 eV, against 0.29 for predicting none)", "least_change_taken_as_resolved": "0.3 eV"}}, "failed": {"barrier for holes": "an error in a change of 1.12 eV, against a bar of 0.35 and 1.07 for predicting no change, mostly through three doubtful measurements among nine"}}, "caution": "Some of these results are doubtful; see the notes after them.", "first": {"name": "Mo0.75W0.25S2", "formula": "Mo3WS8", "structure_type": "trigonal prisms, with the metals ordered in a 2×2 cell", "edges_against_the_facing_vacuum_eV": {"r2SCAN": {"valence": -6.063, "conduction": -4.268}, "HSE06": {"valence": -6.303, "conduction": -4.122}, "HSE06_with_spin_orbit_shift": {"valence": -6.196, "conduction": -4.132}}, "edges_in_this_cell's_zone": ["K", "K"], "gap_eV": 2.064, "least_direct_gap_eV": 2.064, "vacuum_rise_from_far_to_facing_side_eV": 0.0, "before_relaxing": {"symbols": ["S", "Mo", "S", "S", "Mo", "S", "S", "Mo", "S", "S", "W", "S"], "cell": [[6.3142, 0.0, 0.0], [-3.1571, 5.468258, 0.0], [0.0, 0.0, 17.153204]], "positions": [[-0.0, 1.822753, 7.0], [0.0, 0.0, 8.576602], [-0.0, 1.822753, 10.153204], [-1.57855, 4.556881, 7.0], [-1.57855, 2.734129, 8.576602], [-1.57855, 4.556881, 10.153204], [3.1571, 1.822753, 7.0], [3.1571, 0.0, 8.576602], [3.1571, 1.822753, 10.153204], [1.57855, 4.556881, 7.0], [1.57855, 2.734129, 8.576602], [1.57855, 4.556881, 10.153204]]}, "relaxed": {"symbols": ["S", "Mo", "S", "S", "Mo", "S", "S", "Mo", "S", "S", "W", "S"], "cell": [[6.349669, 0.0, 0.0], [-3.174834, 5.498974, 0.0], [0.0, 0.0, 17.115936]], "positions": [[0.002438, 1.834399, 7.001207], [-3.170105, 5.496244, 8.557968], [0.002438, 1.834399, 10.114729], [-1.587417, 4.582479, 7.0], [-1.587417, 2.754948, 8.557968], [-1.587417, 4.582479, 10.115936], [3.172396, 1.834399, 7.001207], [-0.00473, 5.496244, 8.557968], [3.172396, 1.834399, 10.114729], [1.587417, 4.579663, 7.001207], [1.587417, 2.749487, 8.557968], [1.587417, 4.579663, 10.114729]]}}, "second": {"name": "PtTeS", "formula": "PtTeS", "structure_type": "octahedra, like CdI₂", "edges_against_the_facing_vacuum_eV": {"r2SCAN": {"valence": -6.576, "conduction": -5.498}, "HSE06": {"valence": -6.78, "conduction": -5.339}, "HSE06_with_spin_orbit_shift": {"valence": -6.597, "conduction": -5.367}}, "edges_in_this_cell's_zone": ["Γ", "K"], "gap_eV": 1.23, "least_direct_gap_eV": 1.786, "vacuum_rise_from_far_to_facing_side_eV": 1.621, "before_relaxing": {"symbols": ["S", "Pt", "Te"], "cell": [[3.4463, 0.0, 0.0], [-1.72315, 2.984583, 0.0], [0.0, 0.0, 17.243592]], "positions": [[-0.0, 1.989722, 7.0], [0.0, 0.0, 8.359818], [1.72315, 0.994861, 10.243592]]}, "relaxed": {"symbols": ["S", "Pt", "Te"], "cell": [[3.755893, 0.0, 0.0], [-1.877947, 3.252699, 0.0], [0.0, 0.0, 16.6527]], "positions": [[-0.0, 2.168466, 7.0], [-0.0, 0.0, 8.208981], [1.877947, 1.084233, 9.6527]]}}, "alignment": "type II, with electrons in PtTeS and holes in Mo₀.₇₅W₀.₂₅S₂, 0.95 eV apart", "barriers_from_first_into_second_eV": {"electron": -1.116, "hole": 0.282}, "stack": {"principal_strains": [[-0.0127, -0.0127], [0.0132, 0.0132]], "spacing_A": 3.31, "rigid_binding_meV_per_A2": 16.6, "rise_of_second_sheet_by_the_dipole_eV": 0.119, "before_relaxing": {"symbols": ["S", "Mo", "S", "S", "Mo", "S", "S", "Mo", "S", "S", "W", "S", "S", "Mo", "S", "S", "Mo", "S", "S", "Mo", "S", "S", "W", "S", "S", "Mo", "S", "S", "Mo", "S", "S", "Mo", "S", "S", "W", "S", "S", "Mo", "S", "S", "Mo", "S", "S", "Mo", "S", "S", "W", "S", "S", "Mo", "S", "S", "Mo", "S", "S", "Mo", "S", "S", "W", "S", "S", "Mo", "S", "S", "Mo", "S", "S", "Mo", "S", "S", "W", "S", "S", "Mo", "S", "S", "Mo", "S", "S", "Mo", "S", "S", "W", "S", "S", "Pt", "Te", "S", "Pt", "Te", "S", "Pt", "Te", "S", "Pt", "Te", "S", "Pt", "Te", "S", "Pt", "Te", "S", "Pt", "Te", "S", "Pt", "Te", "S", "Pt", "Te", "S", "Pt", "Te", "S", "Pt", "Te", "S", "Pt", "Te", "S", "Pt", "Te", "S", "Pt", "Te", "S", "Pt", "Te", "S", "Pt", "Te", "S", "Pt", "Te", "S", "Pt", "Te", "S", "Pt", "Te"], "cell": [[16.586982, 0.0, 0.0], [8.293493, 14.364748, 0.0], [0.0, 0.0, 23.170636]], "positions": [[15.40129, 10.941944, 7.001207], [20.136043, 10.259515, 8.557968], [15.40129, 10.941944, 10.114729], [18.364161, 9.918516, 7.0], [17.182906, 11.282512, 8.557968], [18.364161, 9.918516, 10.115936], [13.03536, 8.892989, 7.001207], [17.773534, 8.213523, 8.557968], [13.03536, 8.892989, 10.114729], [15.992772, 7.868511, 7.001207], [14.809807, 9.234481, 8.557968], [15.992772, 7.868511, 10.114729], [21.325212, 8.889837, 7.001207], [9.472983, 8.207408, 8.557968], [21.325212, 8.889837, 10.114729], [7.701101, 7.866409, 7.0], [6.519846, 9.230405, 8.557968], [7.701101, 7.866409, 10.115936], [18.959282, 6.840882, 7.001207], [7.110474, 6.161416, 8.557968], [18.959282, 6.840882, 10.114729], [5.329712, 5.816405, 7.001207], [4.146747, 7.182374, 8.557968], [5.329712, 5.816405, 10.114729], [10.662151, 6.83773, 7.001207], [15.396905, 6.155302, 8.557968], [10.662151, 6.83773, 10.114729], [13.625023, 5.814302, 7.0], [12.443768, 7.178298, 8.557968], [13.625023, 5.814302, 10.115936], [8.296222, 4.788775, 7.001207], [13.034396, 4.109309, 8.557968], [8.296222, 4.788775, 10.114729], [11.253634, 3.764298, 7.001207], [10.070669, 5.130268, 8.557968], [11.253634, 3.764298, 10.114729], [16.586073, 4.785623, 7.001207], [4.733844, 4.103195, 8.557968], [16.586073, 4.785623, 10.114729], [2.961962, 3.762196, 7.0], [18.36769, 5.126191, 8.557968], [2.961962, 3.762196, 10.115936], [14.220144, 2.736668, 7.001207], [2.371335, 2.057202, 8.557968], [14.220144, 2.736668, 10.114729], [17.177556, 1.712191, 7.001207], [15.994591, 3.078161, 8.557968], [17.177556, 1.712191, 10.114729], [5.923013, 2.733516, 7.001207], [10.657766, 2.051088, 8.557968], [5.923013, 2.733516, 10.114729], [8.885884, 1.710089, 7.0], [7.704629, 3.074084, 8.557968], [8.885884, 1.710089, 10.115936], [3.557083, 0.684561, 7.001207], [8.295257, 0.005095, 8.557968], [3.557083, 0.684561, 10.114729], [14.807988, 14.024832, 7.001207], [5.331531, 1.026054, 8.557968], [14.807988, 14.024832, 10.114729], [11.846935, 0.681409, 7.001207], [24.875181, 14.363729, 8.557968], [11.846935, 0.681409, 10.114729], [23.103299, 14.02273, 7.0], [13.628551, 1.021978, 8.557968], [23.103299, 14.02273, 10.115936], [17.774499, 12.997203, 7.001207], [22.512672, 12.317737, 8.557968], [17.774499, 12.997203, 10.114729], [20.73191, 11.972725, 7.001207], [19.548946, 13.338695, 8.557968], [20.73191, 11.972725, 10.114729], [9.477368, 12.994051, 7.001207], [14.212121, 12.311622, 8.557968], [9.477368, 12.994051, 10.114729], [12.440239, 11.970623, 7.0], [11.258984, 13.334619, 8.557968], [12.440239, 11.970623, 10.115936], [7.111438, 10.945096, 7.001207], [11.849612, 10.26563, 8.557968], [7.111438, 10.945096, 10.114729], [10.06885, 9.920618, 7.001207], [8.885885, 11.286588, 8.557968], [10.06885, 9.920618, 10.114729], [17.333483, 5.966302, 13.517936], [19.51598, 6.218315, 14.726917], [18.206482, 7.982408, 16.170636], [14.277986, 3.698184, 13.517936], [16.460483, 3.950197, 14.726917], [15.150985, 5.714289, 16.170636], [11.222489, 1.430066, 13.517936], [13.404986, 1.682079, 14.726917], [12.095488, 3.446171, 16.170636], [19.952481, 12.014617, 13.517936], [22.134979, 12.26663, 14.726917], [20.82548, 14.030723, 16.170636], [16.896984, 9.746499, 13.517936], [19.079481, 9.998512, 14.726917], [17.769983, 11.762605, 16.170636], [13.841487, 7.478381, 13.517936], [16.023984, 7.730394, 14.726917], [14.714486, 9.494486, 16.170636], [10.78599, 5.210263, 13.517936], [12.968487, 5.462276, 14.726917], [11.658989, 7.226368, 16.170636], [7.730492, 2.942145, 13.517936], [9.91299, 3.194158, 14.726917], [8.603492, 4.95825, 16.170636], [4.674995, 0.674027, 13.517936], [6.857493, 0.926039, 14.726917], [5.547995, 2.690132, 16.170636], [16.460485, 13.526696, 13.517936], [18.642982, 13.778709, 14.726917], [9.039991, 1.178053, 16.170636], [13.404988, 11.258578, 13.517936], [15.587485, 11.510591, 14.726917], [14.277987, 13.274683, 16.170636], [10.349491, 8.99046, 13.517936], [12.531988, 9.242473, 14.726917], [11.22249, 11.006565, 16.170636], [7.293993, 6.722342, 13.517936], [9.476491, 6.974354, 14.726917], [8.166993, 8.738447, 16.170636], [4.238496, 4.454224, 13.517936], [6.420994, 4.706236, 14.726917], [5.111496, 6.470329, 16.170636], [17.769982, 2.186105, 13.517936], [3.365497, 2.438118, 14.726917], [18.642981, 4.202211, 16.170636], [23.007978, 14.282736, 13.517936], [0.31, 0.17, 14.726917], [15.587484, 1.934093, 16.170636], [9.912992, 12.770657, 13.517936], [12.095489, 13.02267, 14.726917], [2.492498, 0.422014, 16.170636], [6.857495, 10.502539, 13.517936], [9.039992, 10.754551, 14.726917], [7.730494, 12.518644, 16.170636], [20.38898, 8.23442, 13.517936], [5.984495, 8.486433, 14.726917], [21.261979, 10.250526, 16.170636]]}, "relaxed": {"symbols": ["S", "Mo", "S", "S", "Mo", "S", "S", "Mo", "S", "S", "W", "S", "S", "Mo", "S", "S", "Mo", "S", "S", "Mo", "S", "S", "W", "S", "S", "Mo", "S", "S", "Mo", "S", "S", "Mo", "S", "S", "W", "S", "S", "Mo", "S", "S", "Mo", "S", "S", "Mo", "S", "S", "W", "S", "S", "Mo", "S", "S", "Mo", "S", "S", "Mo", "S", "S", "W", "S", "S", "Mo", "S", "S", "Mo", "S", "S", "Mo", "S", "S", "W", "S", "S", "Mo", "S", "S", "Mo", "S", "S", "Mo", "S", "S", "W", "S", "S", "Pt", "Te", "S", "Pt", "Te", "S", "Pt", "Te", "S", "Pt", "Te", "S", "Pt", "Te", "S", "Pt", "Te", "S", "Pt", "Te", "S", "Pt", "Te", "S", "Pt", "Te", "S", "Pt", "Te", "S", "Pt", "Te", "S", "Pt", "Te", "S", "Pt", "Te", "S", "Pt", "Te", "S", "Pt", "Te", "S", "Pt", "Te", "S", "Pt", "Te", "S", "Pt", "Te", "S", "Pt", "Te"], "cell": [[16.586982, 0.0, 0.0], [8.293493, 14.364748, 0.0], [0.0, 0.0, 23.086137]], "positions": [[15.400717, 10.939775, 7.044317], [20.139316, 10.259598, 8.597589], [15.401974, 10.945406, 10.188124], [18.358432, 9.916727, 7.037291], [17.183291, 11.282081, 8.612274], [18.375593, 9.921839, 10.181701], [13.037121, 8.890086, 7.041329], [17.775061, 8.213041, 8.616165], [13.027415, 8.899867, 10.184129], [15.995384, 7.868597, 7.046546], [14.809667, 9.234487, 8.618052], [15.99441, 7.866578, 10.190493], [21.322669, 8.884652, 7.030908], [9.476909, 8.210318, 8.602324], [21.336892, 8.901719, 10.171009], [7.706099, 7.859635, 7.031416], [6.523, 9.232792, 8.590613], [7.705307, 7.882505, 10.174393], [18.959876, 6.840272, 7.044531], [7.113309, 6.163093, 8.614798], [18.960651, 6.839628, 10.187587], [5.332635, 5.816111, 7.046667], [4.148969, 7.183967, 8.614904], [5.333028, 5.820188, 10.189298], [10.667368, 6.833612, 7.041925], [15.396716, 6.154924, 8.614679], [10.661808, 6.845015, 10.184469], [13.625426, 5.818028, 7.040884], [12.444288, 7.178955, 8.615272], [13.623173, 5.807612, 10.186805], [8.294823, 4.785843, 7.045078], [13.033102, 4.106262, 8.606386], [8.296293, 4.790941, 10.190989], [11.250452, 3.761854, 7.040494], [10.071473, 5.128694, 8.616493], [11.258346, 3.754329, 10.182683], [16.585998, 4.794329, 7.034476], [4.732158, 4.104914, 8.617635], [16.581142, 4.775419, 10.178709], [2.963749, 3.767357, 7.037653], [18.364997, 5.126334, 8.611654], [2.951604, 3.754872, 10.181623], [14.214315, 2.743205, 7.023732], [2.366257, 2.056823, 8.596944], [14.217745, 2.719655, 10.162613], [17.178913, 1.720498, 7.015782], [15.990623, 3.07771, 8.593762], [17.164561, 1.697308, 10.152211], [5.923567, 2.738882, 7.047807], [10.658435, 2.046402, 8.608292], [5.916933, 2.733131, 10.191044], [8.879178, 1.709443, 7.044615], [7.703501, 3.073975, 8.621062], [8.890539, 1.70417, 10.190272], [3.561667, 0.690191, 7.029996], [8.294761, 0.002368, 8.615325], [3.540979, 0.682281, 10.169675], [14.809885, 14.023773, 7.043149], [5.329018, 1.02659, 8.612768], [14.804333, 14.022945, 10.186637], [11.839886, 0.682992, 7.024367], [24.872973, 14.363413, 8.568043], [11.861806, 0.671541, 10.163357], [23.099439, 14.023187, 7.0], [13.629019, 1.018038, 8.581092], [23.109429, 14.013068, 10.137184], [17.767254, 12.99638, 7.037398], [22.514362, 12.314908, 8.570827], [17.786059, 12.994627, 10.178262], [20.725674, 11.967068, 7.016672], [19.552504, 13.335068, 8.595082], [20.749496, 11.972278, 10.156903], [9.484134, 12.995922, 7.006992], [14.211003, 12.311783, 8.61194], [9.466357, 13.003571, 10.142482], [12.446431, 11.970488, 7.028353], [11.256532, 13.337543, 8.589372], [12.428056, 11.978226, 10.173525], [7.112576, 10.937518, 7.00788], [11.849172, 10.268781, 8.601472], [7.113929, 10.955074, 10.145094], [10.076595, 9.915, 7.023434], [8.88654, 11.290212, 8.577305], [10.062228, 9.936105, 10.161562], [17.335483, 5.969727, 13.476515], [19.514917, 6.218058, 14.667366], [18.204318, 7.978643, 16.080411], [14.275266, 3.711729, 13.485201], [16.46153, 3.95482, 14.669833], [15.148937, 5.717615, 16.07973], [11.213364, 1.441959, 13.487203], [13.401066, 1.689835, 14.67385], [12.088957, 3.455167, 16.083566], [19.939664, 12.01598, 13.490464], [22.131414, 12.266437, 14.674723], [20.821641, 14.035396, 16.082444], [16.893599, 9.744422, 13.477196], [19.074704, 9.995761, 14.668778], [17.770887, 11.762582, 16.082163], [13.842004, 7.480686, 13.475291], [16.024031, 7.730915, 14.664606], [14.718293, 9.493396, 16.081668], [10.780681, 5.212768, 13.476972], [12.96716, 5.466254, 14.667268], [11.655774, 7.227328, 16.082362], [7.729675, 2.944576, 13.475854], [9.908397, 3.197402, 14.669041], [8.598787, 4.958867, 16.085264], [4.689863, 0.674301, 13.481939], [6.860111, 0.926272, 14.669294], [5.552778, 2.689506, 16.085141], [16.458661, 13.52889, 13.479691], [18.637964, 13.781564, 14.671437], [9.03962, 1.183134, 16.086137], [13.415606, 11.253785, 13.482666], [15.589357, 11.508407, 14.668791], [14.286353, 13.275235, 16.083815], [10.353039, 8.980459, 13.487603], [12.535851, 9.2406, 14.670914], [11.226942, 11.005332, 16.083029], [7.288523, 6.712049, 13.480741], [9.476044, 6.971308, 14.669039], [8.163571, 8.732306, 16.083136], [4.242962, 4.451638, 13.477697], [6.420188, 4.704746, 14.66775], [5.108086, 6.462926, 16.084947], [17.780612, 2.194021, 13.490367], [3.371251, 2.4408, 14.669198], [18.645286, 4.200868, 16.081971], [23.004763, 14.291658, 13.500524], [0.314647, 0.173732, 14.676593], [15.586811, 1.939517, 16.082171], [9.925103, 12.766759, 13.499036], [12.10325, 13.02128, 14.671929], [2.501716, 0.423601, 16.082473], [6.851531, 10.490432, 13.497489], [9.042137, 10.749439, 14.674657], [7.731283, 12.51778, 16.081205], [20.38079, 8.225634, 13.480868], [5.980366, 8.480228, 14.672504], [21.257394, 10.24597, 16.081686]]}}, "notes_on_the_results": {"warnings": ["One barrier is too near zero for this method to settle the type of alignment."]}, "run_times": ["r²SCAN+rVV10 relaxation of a free sheet in VASP, on 5×5 k-points (12 atoms): 1,232 s on 16 vCPUs (AMD EPYC).", "r²SCAN and HSE06 bands of a free sheet in VASP, on 6×6 k-points (12 atoms): 206 s on 60 vCPUs (Intel Xeon).", "r²SCAN bands of a free sheet with spin–orbit coupling in VASP, on 6×6 k-points (12 atoms): 203 s on 60 vCPUs (Intel Xeon).", "r²SCAN+rVV10 relaxation of a free sheet in VASP, on 8×8 k-points (3 atoms): 341 s on 16 vCPUs (Intel Xeon).", "r²SCAN and HSE06 bands of a free sheet in VASP, on 12×12 k-points (3 atoms): 122 s on 16 vCPUs (AMD EPYC).", "r²SCAN bands of a free sheet with spin–orbit coupling in VASP, on 24×24 k-points (3 atoms): 206 s on 16 vCPUs (Intel Xeon).", "r²SCAN+rVV10 search for the stack's spacing in VASP, on 2×2 k-points (141 atoms): 6,974 s on 60 vCPUs (Intel Xeon).", "r²SCAN+rVV10 relaxation of the stack in VASP, on 2×2 k-points, 3 runs (141 atoms): 2,801 to 5,353 s each on 60 vCPUs (Intel Xeon).", "r²SCAN+rVV10 energy and dipole of the stack in VASP, on 2×2 k-points (141 atoms): 9,159 s on 60 vCPUs (AMD EPYC).", "r²SCAN+rVV10 energy and dipole of the stack's lower sheet in VASP, on 2×2 k-points (84 atoms): 1,462 s on 60 vCPUs (Intel Xeon).", "r²SCAN+rVV10 energy and dipole of the stack's upper sheet in VASP, on 2×2 k-points (57 atoms): 2,611 s on 60 vCPUs (Intel Xeon)."]}